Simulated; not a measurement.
{"formula": "PbO", "space_group": "Pbcm", "property": "Seebeck coefficient against doping and temperature", "of": {"carriers": "holes"}, "method": {"name": "Boltzmann equation at a constant relaxation time, on HSE06's bands with spin–orbit coupling, as our own script fitted them to its levels and r²SCAN's", "program": "The DFT code and BoltzTraP2 26.3.1"}, "notes": ["BoltzTraP2 interpolated the bands from 416 k-points that symmetry leaves distinct, and misses further points near the edges by about 2 meV.", "Each mass is that of one parabolic band with as many holes and the same conductivity or Seebeck coefficient.", "The values without an axis are for grains of all orientations side by side.", "While one sign of carrier conducts, the coefficient depends on how the relaxation time changes with energy, and not on its length. The second set of values has scattering in proportion to the density of states, which in doped crystals missed measurements by more, nearly always falling short, and sometimes had the wrong sign.", "Doping only moves the Fermi level in the static crystal's bands, which is crude at 10²¹ per cm³. Phonon drag and polarons are left out, and whether the crystal can be so doped or so heated isn't calculated.", "The remaining notes are on the crystal's structure and ground state.", "The gap in r²SCAN+rVV10 is typically 20 to 30% too narrow, by our tests.", "With spin–orbit coupling a gap in r²SCAN+rVV10 is usually too narrow, so it needn't be nearer the real one than the gap without."], "caution": "Some of these results are doubtful; see the notes after them.", "structure": {"cell": {"a": 5.93, "b": 5.509, "c": 4.706}, "sites": [["Pb", "4d", 0.2298, 0.0109, 0.25], ["O", "4d", 0.1329, 0.407, 0.25]], "relaxed_in": "r²SCAN+rVV10", "starting_structure": "a measured one from the Crystallography Open Database"}, "values": {"net_doping_per_cm3": [1e+18, 1e+19, 1e+20, 1e+21], "seebeck_coefficient_microvolt_per_K": {"300 K": [736, 538, 340, 147], "600 K": [806, 608, 410, 214], "900 K": [846, 648, 449, 252]}, "seebeck_coefficient_with_scattering_by_density_of_states_microvolt_per_K": {"300 K": [711, 513, 314, 116], "600 K": [772, 574, 376, 180], "900 K": [815, 616, 418, 223]}, "seebeck_coefficient_by_axis_microvolt_per_K": {"a": {"300 K": [720, 522, 324, 127], "600 K": [780, 581, 383, 186], "900 K": [818, 620, 422, 225]}, "b": {"300 K": [742, 543, 344, 148], "600 K": [801, 603, 404, 205], "900 K": [830, 632, 434, 234]}, "c": {"300 K": [792, 594, 396, 202], "600 K": [868, 670, 471, 268], "900 K": [898, 700, 501, 300]}}, "conductivity_over_relaxation_time_1e18_per_ohm_m_s": {"300 K": [0.0077, 0.077, 0.78, 8.7], "600 K": [0.0085, 0.085, 0.86, 8.8], "900 K": [0.0086, 0.086, 0.86, 8.6]}, "conductivity_over_relaxation_time_by_axis_1e18_per_ohm_m_s": {"a": {"300 K": [0.014, 0.14, 1.4, 14], "600 K": [0.013, 0.13, 1.3, 12], "900 K": [0.011, 0.11, 1.1, 11]}, "b": {"300 K": [0.0062, 0.062, 0.63, 7.2], "600 K": [0.007, 0.07, 0.7, 7.1], "900 K": [0.0067, 0.067, 0.66, 6.6]}, "c": {"300 K": [0.0033, 0.033, 0.34, 4.8], "600 K": [0.006, 0.06, 0.61, 7.1], "900 K": [0.0079, 0.079, 0.8, 8.6]}}, "fermi_level_below_the_valence_band_top_eV": {"300 K": [-0.16, -0.1, -0.04, 0.05], "600 K": [-0.36, -0.24, -0.12, 0.01], "900 K": [-0.59, -0.41, -0.23, -0.03]}, "conductivity_mass_in_electron_masses": {"300 K": [3.7, 3.7, 3.6, 3.2], "600 K": [3.3, 3.3, 3.3, 3.2], "900 K": [3.3, 3.3, 3.3, 3.3]}, "seebeck_mass_in_electron_masses": {"300 K": [6.6, 6.6, 6.5, 5.9], "600 K": [5.6, 5.6, 5.6, 5.4], "900 K": [5.1, 5.1, 5.1, 5.0]}, "highest_power_factor_over_relaxation_time_1e10_W_per_m_K2_s": {"300 K": 19, "600 K": 40, "900 K": 55}, "doping_at_that_power_factor_per_cm3": {"300 K": 1e+21, "600 K": 1e+21, "900 K": 1e+21}, "seebeck_coefficient_at_that_power_factor_microvolt_per_K": {"300 K": 147, "600 K": 214, "900 K": 252}, "gap_of_these_bands_eV": 2.85}, "ground_state": {"method": "r²SCAN+rVV10", "program": "dft", "energy_above_hull_meV_per_atom": 0, "magnetic_order": "none"}, "notes_on_the_results": {"notes": ["The bands are r²SCAN's, corrected by a fit to HSE06's own levels at 49 k-points. Near the edges the fit misses a point that is left out of it by about 5 meV, on average.", "The bands have a gap of 2.85 eV, against a gap of 2.36 eV in r²SCAN with spin–orbit coupling.", "Within 0.3 eV of their top, the valence bands have maxima at Γ (one valley), at the zone-boundary point k = (0.5, 0, 0) (one valley, 0.08 eV lower) and at a point near k = (0, 0.38, 0) (2 valleys, 0.18 eV lower). Here k is in the reciprocal axes of the conventional cell. Valleys with a barrier of under 15 meV between them count as one.", "The highest power factor is sought among the dopings of 10¹⁷ to 10²¹ per cm³ that give the coefficient the carriers' own sign, and leave the Fermi level within 0.5 eV of the gap. At 300, 600 and 900 K it is still rising at one of those limits."], "on_the_method": {"known_error": "In our only tests with gaps over 1 eV in r²SCAN, on three oxides and TiCoSb, whose gaps reach 2.2 eV, it fell short of all 14 measured coefficients, typically by a third."}}, "run_times": {"this_property": ["r²SCAN single point, 2 runs (8 atoms): 4 s (240 k-points) and 5 s (72 k-points) on 4 vCPUs (AMD EPYC 9R45).", "r²SCAN single point with band energies, 4 runs (8 atoms, 72 k-points): from 4 s (bands at 15 k-points) to 12 s (bands at 49 k-points) on 4 vCPUs, summing to 29 s.", "r²SCAN+SOC single point with band energies, 7 runs (8 atoms, 72 k-points): from 5 s (bands at 14 k-points) to 15 s (bands at 122 k-points) on 16 vCPUs (AMD EPYC), summing to 72 s.", "r²SCAN+SOC single point with band energies (8 atoms, 72 k-points, bands at 12 k-points): 14 s on 4 vCPUs (AMD EPYC).", "Gaussian-process model of a hybrid's correction to the bands, 3 runs: 1 to 2 s each on 4 vCPUs (AMD EPYC), summing to 5 s.", "HSE06+SOC single point with band energies, 2 runs (8 atoms, 36 k-points, light settings): 64 s (bands at 21 k-points) and 81 s (bands at 16 k-points) on 16 vCPUs.", "BoltzTraP2, band interpolation and Boltzmann transport (8 atoms, 8 bands, 416 irreducible k-points): 16 s on 4 vCPUs (AMD EPYC).", "BoltzTraP2, band interpolation and search for valleys (8 atoms, 8 bands, 416 irreducible k-points): 12 s on 4 vCPUs (AMD EPYC).", "Together these used 64 vCPU-minutes."]}}